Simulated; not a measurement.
{"film": "amorphous In–Ga–Zn oxide (In:Ga:Zn = 10:1:1)", "defect": "one added H", "method": "Plane-wave PAW DFT in VASP 6.6.1, with the potentials In_d, Ga_d_GW, Zn, O and H, at 450 eV, in a periodic amorphous cell of about 72 metal atoms, made self-consistent at the one k-point (¼, ¼, ¼). Each run begins with a rough one in PBEsol, which in a charged cell gives a BRMIX warning, as it starts from neutral atoms. Every run is a single point at a structure that r²SCAN relaxed in our DFT code, in a cell that a learned potential had quenched. A defect's structure is a minimum from a search about one site. It needn't be the lowest there, nor its charge the stable one. The cell has one defect for about 100 O, and a uniform background cancels any charge. Its O are matched to the perfect film's by the least movement, which also names any vacant site, and a distance from the defect is from the nearest of that site and its H. r²SCAN and LAK are meta-GGAs, and HSE06 is a screened hybrid. A quadrupole coupling, as NMR sees it, is C_Q = eQV_zz/h, where V_zz is the largest principal value in size of the electric field gradient at the nucleus, with the atoms at rest and no spin. η is that tensor's asymmetry, from 0 to 1, and near 1 the sign of C_Q means little. Q is 2.85783 for ²H, −25.58 for ¹⁷O, 772 for ¹¹⁵In, 107 for ⁷¹Ga and 122 for ⁶⁷Zn, in mb (Pyykkö, Mol. Phys. 116, 1328, 2018), the last good to 8%. The cores are frozen, so their polarisation is left out. The atoms described are any H, any hydroxyl's O, the nearest metal to any H on metal and, where electrons are trapped, the nearby metal or pair of metals whose spheres gain most s electrons in r²SCAN. Beside an H, those must also match the metals that hold the electrons in our DFT code. If that leaves no O or no metal, the most changed one is added, which is that within 4 Å whose 1s level the defect moves most, up or down. In, Ga and Zn count as bonded to O within 2.65, 2.35 and 2.5 Å, and to H within 2.45, 2.2 and 2.25, and H to O within 1.3.", "film's_making": "The film is modelled by 7 cubic, periodic and stoichiometric cells of 177 atoms, with no surface and no hydrogen of their own. A learned potential cooled each from a melt, at 30 K/ps from 1,900 to 700 K, at no pressure. Most compositions were cooled more slowly, but those like this one then tend to crystallise. 1 more of this film's cells was dropped for beginning to crystallise. r²SCAN relaxed the cells to zero pressure, though a cube keeps a shear stress of about 1 GPa, and aged them: it put a vacancy (neutral, and +2) or a proton at each O, or a hydride beside each metal atom, relaxed, undid that and relaxed again, and kept any form that was over 0.04 eV lower with no O–O or metal–metal bond. A wider search can still find lower ones. A sputtered or ALD film isn't made so, and its structure may differ.", "known_errors": "Against PySCF's r²SCAN with all electrons in 11 small molecules, the gradients at In, Ga and Zn were on average 10 to 12% too small with the usual potentials, and 2 to 4% with semicore ones, which free the next s and p shells. With either they were about 4% too small at O, and 3% too large at H. In four cells of amorphous InGaZnO₄, semicore potentials raised In's by 10%, Ga's by 9% and Zn's by 4%. No value here is corrected for that. In five defects' cells with the usual potentials, a cutoff of 600 eV or four k-points moved an element's in r²SCAN by under 1% on average. No larger cell was tried, and no second code has repeated a film.", "lab_check": "Against seven measured couplings of Zn, Ga and O in crystalline oxides and hydroxides, r²SCAN's median miss was 20%, which misses our bar of 15%, LAK's 20% and HSE06's 18%. r²SCAN's were 20 to 26% too small at three Ga, 43% at the one Zn, and up to 17% too large at three O. With semicore potentials, which we tried afterwards, its median miss was 18%. We found none at In or H, or in a film.", "series": "Quadrupole couplings: added H atoms in amorphous In–Ga–Zn oxide (In:Ga:Zn = 10:1:1)", "cell": {"name": "cell 5, site 95", "atoms_with_no_defect": "In60 Ga6 Zn6 O105", "side_Å": 13.35, "film's_density_g/cm³": 6.57}, "charge": "+1", "hydrogen_is": "a hydroxyl", "atoms_within_4_Å_of_the_defect_or_described_below,_by_their_numbers_in_this_cell,_xyz_in_Å": "H 177: 0.00 0.00 0.00; O 171: -0.51 -0.16 -0.83; O 105: 1.24 0.86 1.14; O 98: -0.97 -0.64 2.36; In 25: 0.81 -0.77 -2.58; In 57: -1.41 1.59 -1.95; O 72: 1.99 -2.03 0.65; In 58: 1.97 2.12 -0.40; In 35: -2.07 -1.74 -1.20; O 95: 2.49 0.23 -1.65; In 30: -0.12 1.21 2.74; O 91: 0.22 2.71 -1.38; O 170: -0.76 -2.97 0.09; In 31: 0.24 -2.52 1.82; In 50: 3.01 -0.28 1.31; O 151: -0.41 0.56 -3.50; O 109: -2.92 0.02 -2.08; O 120: -0.72 -2.42 -2.71; O 79: -1.45 2.71 2.09; In 43: -3.02 -1.13 2.05; O 149: 1.84 -2.62 -2.35", "about_this_form": ["A wider search in r²SCAN has since found a lower form at this site and charge.", "The film doesn't go back once this defect is undone, so its changes include a lasting rearrangement."], "nuclei": [{"nucleus": "²H of atom 177", "is": "a hydroxyl's H", "neighbours_(and_how_many_O_each_metal_has)": "nearest O at 0.983 and 1.89 Å; its O has In at 2.25 Å (6 O), In at 2.27 Å (6 O), In at 2.28 Å (6 O)", "C_Q_MHz": {"r²SCAN": 0.242, "LAK": 0.241, "HSE06": 0.243}, "η": {"r²SCAN": 0.0, "LAK": 0.0, "HSE06": 0.0}}, {"nucleus": "¹⁷O of atom 171", "is": "a hydroxyl's O", "neighbours_(and_how_many_O_each_metal_has)": "In at 2.25 Å (6 O), In at 2.27 Å (6 O), In at 2.28 Å (6 O); H at 0.983 Å", "from_the_defect_Å": 0.98, "in_the_perfect_film": "In at 2.11 Å (5 O), In at 2.20 Å (6 O), In at 2.24 Å (6 O), In at 2.27 Å (6 O)", "moved_from_there_Å": 0.17, "in_the_perfect_film_in_r²SCAN": {"C_Q_MHz": 1.54, "η": 0.54}, "C_Q_MHz": {"r²SCAN": -5.28, "LAK": -5.47, "HSE06": -5.36}, "η": {"r²SCAN": 0.14, "LAK": 0.16, "HSE06": 0.12}}, {"nucleus": "¹¹⁵In of atom 58", "is": "the most changed metal within 4 Å", "neighbours": "O at 2.09, 2.09, 2.12, 2.18, 2.32 and 2.35 Å; nearest metal Ga at 3.03 Å", "from_the_defect_Å": 2.92, "in_the_perfect_film": "O at 2.10, 2.11, 2.14, 2.18 and 2.28 Å; nearest metal Ga at 3.11 Å", "moved_from_there_Å": 0.35, "in_the_perfect_film_in_r²SCAN": {"C_Q_MHz": 213, "η": 0.65}, "C_Q_MHz": {"r²SCAN": -136, "LAK": -135, "HSE06": -143}, "η": {"r²SCAN": 0.77, "LAK": 0.77, "HSE06": 0.74}}], "other_atoms_within_4_Å": {"columns": "the atom (and its neighbours), its distance from the defect in Å, C_Q in MHz in the perfect film in r²SCAN, the same here in r²SCAN, LAK and HSE06, and η here in r²SCAN", "rows": ["O 105 (In3, was In4) 1.89 3.09 4.45 4.13 4.69 0.62", "O 98 (In4) 2.63 1.76 1.29 1.16 1.35 0.71", "In 25 (6 O) 2.81 -312 -309 -307 -327 0.78", "In 57 (6 O) 2.89 136 132 129 138 0.86", "O 72 (In3, was In4) 2.92 2.82 5.29 4.95 5.55 0.44", "In 35 (6 O) 2.95 74 117 117 123 0.49", "O 95 (In2Ga, was In3Ga) 2.99 2.57 2.56 2.43 2.68 0.64", "In 30 (6 O) 2.99 -219 -142 -139 -149 0.31", "O 91 (In3) 3.05 5.57 5.05 4.64 5.36 0.39", "O 170 (In3Zn) 3.06 2.13 -2.84 -2.63 -3.01 0.90", "In 31 (6 O, was 5 O) 3.12 160 -219 -218 -230 0.62", "In 50 (5 O) 3.30 -326 214 211 223 0.51", "O 151 (In3) 3.57 5.03 4.89 4.46 5.17 0.06", "O 109 (In4) 3.58 2.54 2.33 2.29 2.35 0.58", "O 120 (In4) 3.70 -0.97 -1.48 -1.44 -1.49 0.20", "O 79 (In3) 3.72 4.73 4.81 4.50 5.05 0.86", "In 43 (5 O) 3.83 302 259 254 273 0.36", "O 149 (In4) 3.97 1.50 1.86 1.68 1.98 0.91"]}, "run_times": ["r²SCAN ground state, with core levels and field gradients, in VASP, 2 runs (177 to 178 atoms): 691 to 831 s each on 16 vCPUs (AMD EPYC).", "LAK ground state, with core levels and field gradients, in VASP (178 atoms): 963 s on 16 vCPUs (AMD EPYC).", "HSE06 ground state, with core levels and field gradients, in VASP (178 atoms): 3,578 s on 16 vCPUs (AMD EPYC)."]}